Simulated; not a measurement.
{"formula": "LuFe2", "space_group": "Fd-3m", "property": "relaxed structure and ground state", "method": {"name": "vdW-DF2", "program": "VASP 6.6.1", "in_general": "The crystal is relaxed with density functional theory in VASP, a plane-wave PAW code, using vdW-DF2, a nonlocal van der Waals functional, with spin. DFT starts from a learned potential's guess (PET-MAD or PET-OMat) where that lies near the starting structure, and from the starting structure too where the guess goes far. A few collinear magnetic orders are tried wherever a moment survives, and the relaxation keeps the starting symmetry unless such an order lowers it. All this is at 0 K, for perfectly ordered crystals, without zero-point energy, spin–orbit coupling or a Hubbard U. VASP gives the energies, forces and stresses, and our own optimiser moves the atoms and the cell, with the stress corrected for the finite cutoff.", "caveats": ["This functional's exchange is a GGA's, which makes a magnetic insulator's gap far too narrow, or closes it. In our test rev-vdW-DF2 gave NiCl₂ 1.0 eV, where HSE06 gave 4.2."]}, "notes": ["This functional's exchange is a GGA's, which makes a magnetic insulator's gap far too narrow, or closes it. In our test rev-vdW-DF2 gave NiCl₂ 1.0 eV, where HSE06 gave 4.2."], "values": {"volume_Å3_per_atom": 16.15, "density_g_per_cm3": 9.82, "formation_energy_eV_per_atom": -0.189, "band_gap_eV": 0.0, "magnetic_order": "ferromagnetic", "net_spin_moment_μB_per_formula_unit": 3.1, "largest_atomic_spin_moment_μB": 1.87}, "structure": {"origin_choice": 2, "cell": {"a": 7.291}, "sites": [["Lu", "8a", 0.125, 0.125, 0.125], ["Fe", "16d", 0.5, 0.5, 0.5]], "relaxed_in": "vdW-DF2", "starting_structure": "a calculated one from the Materials Project", "before_relaxation": {"space_group": "Fd-3m", "origin_choice": 2, "cell": {"a": 7.204}, "sites": [["Lu", "8a", 0.125, 0.125, 0.125], ["Fe", "16d", 0.5, 0.5, 0.5]]}}, "notes_on_the_results": {"notes": ["Relaxed LuFe₂: space group Fd-3m, 6 atoms in the primitive cell, 16.15 Å³ per atom, 9.82 g/cm³", "Neighbours: Lu has 12 Fe at 3.02 Å and 4 Lu at 3.16 Å. Fe has 6 Fe at 2.58 Å and 6 Lu at 3.02 Å [icosahedron].", "Formation energy: −0.189 eV per atom, from hcp Lu (space group P6_3/mmc) and ferromagnetic bcc Fe (space group Im-3m).", "Magnetism: ferromagnetic, with a net moment of 3.10 μB per formula unit (μ₀M = 0.745 T). The moments within atomic spheres, whose radii are about 0.4 of each atom's shortest bond and so grow with it, are Lu −0.27, Fe 1.87 μB. The opposed moments on Lu are too small to count in the order's name, and over 0.5 μB they would make it ferrimagnetic.", "This is the lowest state found from 11 collinear starts. On the structure relaxed from parallel spins, rougher runs with fewer k-points give the states these energies in meV per Fe, by the share of Fe–Fe pairs that are opposed: parallel, 0; 1/4 at 2.58 Å and half at 4.46 Å, +76; 1/3 at 2.58 Å and 2/3 at 4.46 Å, +94; 2/3 at 2.58 Å and 2/3 at 4.46 Å (1.4 μB on Fe), +157. With each relaxed and with the full k-points, the best other state lies 78 meV per Fe higher. The list leaves out further states, from +181 up.", "Band gap (vdW-DF2): none, so it is a metal. The density of states at the Fermi level, averaged over about 0.1 eV, is 1.00 per eV per atom. Its spin polarisation is 14%, in favour of the majority spin."]}, "run_times": {"this_calculation": ["VASP, vdW-DF2 single point, 14 runs: from 44 s (6 atoms, 4×4×4 k-mesh, spin-polarised, light settings) to 11 min (12 atoms, 256 k-points, spin-polarised) on 16 vCPUs, summing to 44 min.", "The learned potential PET-OMat, finite-difference Hessian to precondition DFT's relaxation, 2 runs: 7 s (12 atoms) and 11 s (6 atoms) on 4 vCPUs (AMD EPYC).", "VASP, vdW-DF2 relaxation, 2 runs (spin-polarised): 5.4 min (6 atoms, 6×6×6 k-mesh, 3 steps) and 28 min (12 atoms, 108 k-points, 5 steps) on 16 vCPUs.", "VASP, vdW-DF2 single point with band energies (6 atoms, 8×8×8 k-mesh, bands at 51 k-points, spin-polarised): 8.7 min on 16 vCPUs (AMD EPYC).", "Together these used 23 vCPU-hours."]}}